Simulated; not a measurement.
{"formula": "Ca(H2PO4)2·H2O", "space_group": "P-1", "property": "orbital make-up of the electronic states", "method": {"name": "r²SCAN+rVV10, with Löwdin's projections of the states", "program": "our DFT code", "known_error": "In our tests on 61 crystals, our DFT code and VASP agreed within 0.05 eV on a centre and 1 point on a share nine times in ten, but another choice of orbitals often changes a share by 10 to 60% of itself, and typically moves a centre by 0.1 eV, or by 0.3 for an early metal's d and 0.7 for a metal's p."}, "notes": ["Our DFT code projects the states on free atoms' orbitals, made orthogonal by Löwdin's method, and our own script averages over energy, so counts and shares are approximate.", "A shell's centre is the mean energy of the middle 80% of its filled states, over all its element's atoms, and its marks are the means around their 10% and 90% points. Its count includes its share of the bonds, so a formally empty shell has one too.", "What a shell has below the lowest energy that is counted, as in the 2s bands of N, O and F, is left out, so its count can be short.", "Energies are from the valence-band top, and states are counted down to −12 eV. A shell may have gaps between its marks, so its centre is a mean and needn't be a level. Weight in a distant band can pull a mark far out, and the centre too.", "The shares of the highest filled and the lowest empty state are means over any states that are degenerate with them. Those within 0.3 eV can differ, since a flatter band nearby can outweigh that state.", "The empty d shell of Ca is projected on for the shares, and not for the counts.", "The d shell of Ca is wide enough to take in part of the neighbours' states, so its weight in the filled states can be too high.", "The remaining notes are on the crystal's structure and ground state.", "The gap in r²SCAN+rVV10 is typically 20 to 30% too narrow, by our tests."], "caution": "Some of these results are doubtful; see the notes after them.", "values": {"filled_shells": {"H 1s": {"electrons_per_atom": 0.4, "centre_eV": -6.94, "lower_mark_eV": -8.8, "upper_mark_eV": -3.7}, "P 3p": {"electrons_per_atom": 1.1, "centre_eV": -4.92, "lower_mark_eV": -7.8, "upper_mark_eV": -2.2}, "O 2p": {"electrons_per_atom": 5.0, "centre_eV": -2.7, "lower_mark_eV": -7.0, "upper_mark_eV": -0.3}}, "shares_within_0.3_eV_of_the_valence_band_top_percent": {"O 2p": 97, "Ca 3d": 1, "P 3p": 1, "the rest": 1}, "shares_within_0.3_eV_of_the_conduction_band_bottom_percent": {"H 1s": 35, "O 2p": 4, "P 3p": 1, "the rest": 59}, "shares_of_the_highest_filled_state_percent": {"O 2p": 97, "P 3p": 1, "the rest": 1}, "shares_of_the_lowest_empty_state_percent": {"H 1s": 34, "O 2p": 3, "P 3p": 1, "the rest": 63}}, "structure": {"cell": {"a": 5.582, "b": 6.139, "c": 11.851, "alpha": 93.12, "beta": 96.38, "gamma": 114.05}, "sites": [["Ca", "2i", 0.0388, 0.2746, 0.1035], ["H", "2i", 0.0462, 0.2147, 0.4922], ["H", "2i", 0.0494, 0.639, 0.3079], ["H", "2i", 0.1611, 0.618, 0.6948], ["H", "2i", 0.3105, 0.4338, 0.7927], ["H", "2i", 0.3416, 0.7928, 0.522], ["H", "2i", 0.4363, 0.0452, 0.1954], ["P", "2i", 0.2708, 0.1136, 0.3738], ["P", "2i", 0.4692, 0.2226, 0.902], ["O", "2i", 0.0698, 0.5015, 0.7458], ["O", "2i", 0.1504, 0.2763, 0.4288], ["O", "2i", 0.1735, 0.8716, 0.4216], ["O", "2i", 0.2143, 0.0984, 0.2456], ["O", "2i", 0.2384, 0.1593, 0.9671], ["O", "2i", 0.253, 0.6718, 0.0348], ["O", "2i", 0.4061, 0.9779, 0.8281], ["O", "2i", 0.4178, 0.7538, 0.594], ["O", "2i", 0.4787, 0.4153, 0.817]], "relaxed_in": "r²SCAN+rVV10", "starting_structure": "a measured one from the Crystallography Open Database"}, "ground_state": {"method": "r²SCAN+rVV10", "program": "our DFT code", "energy_above_hull_meV_per_atom": 0, "magnetic_order": "none"}, "notes_on_the_results": {"notes": ["The rest of the states lies in shells that aren't named, such as most elements' outer s, or in no orbital, as between the atoms. At the conduction-band bottom it is so large that the named shells are a poor description. Most metals' empty p shells aren't projected on, so their neighbours' counts and shares take in part of that weight."]}, "run_times": {"this_property": ["Our DFT code, r²SCAN+rVV10 single point with density of states, 2 runs (36 atoms, 75 k-points, 550-point k-mesh for the density of states): 75 to 80 s each on 16 vCPUs (AMD EPYC).", "Of these, the runs added for the analysis of the shells (methods run: r²SCAN+rVV10) used 21 vCPU-minutes.", "Of these, the runs added for the analysis of the band edges (methods run: r²SCAN+rVV10) used 20 vCPU-minutes.", "A calculation may also rest on runs that weren't added for it."]}}